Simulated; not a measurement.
{"material": "amorphous Sb₄₂Se₅₈", "family": "selector and phase-change alloys", "design": {"base": "Se", "second": "Sb", "second_percent": 42, "third": null, "third_percent": 0, "fourth": null, "fourth_percent": 0}, "nominal_atomic_percent": {"Sb": 42.0, "Se": 58.0}, "method": "One cell of this glass, which learned potentials quenched from the melt and DFT then relaxed. One cell's values scatter about the glass's. The melts were cooled under a load, which was chosen to bring six trial glasses near their measured densities. So fast a quench leaves more disorder than a real glass has, and the composition may really crystallise or unmix. VASP then calculated the cells in r²SCAN+rVV10 at one k-point, without spin. A cell counts as relaxed if no force is over 0.15 eV/Å. A learned potential proposes how the ions follow a strain or a field, and directions in which it slides are pinned. That can leave one cell's modulus a fifth too high. The moduli are Voigt's averages, an upper bound. Neighbours are counted within 0.4 Å of the sum of their covalent radii but not across four-membered rings, and their means are over the atoms. The mean bond length averages each kind of bond's median. The formation energy is from the elements' crystals and molecules, whose runs had their own cutoff and k-meshes, with no correction. The electrons' responses are plain r²SCAN's. The spectrum is of independent electrons on a finer mesh, with the empty bands raised by HSE06's shift. Tauc's line is fitted where α is 100,000 to 400,000 per cm. The index is at 1550 nm, from that spectrum alone. The index leaves out the defects' absorption, below the Tauc gap or under 0.25 eV in r²SCAN. A nearly gapless cell's index can be a fifth from the others'.", "check_against_measurements": {"summary": "Against measurements on chalcogenide films and glasses, this method's mean error, and its root-mean-square error in a change, were: density 3% low and 4% (32 cases, and 1 with no value); Young's modulus 14% low and 20% (32 cases); index 7% high and 11% (18 cases); dielectric constant κ 4% high and 24% (8 cases, and 2 with no value); Tauc gap 22% low and 29% (27 cases). Over amorphous materials of all sorts, they were 1% high and 2% for 50 bond lengths, and 1% high and 13% for 53 coordination numbers. Between like materials the Tauc gap did no better than predicting no change. There were too few cases to judge dielectric constant κ. No formation energy or thermal conductivity was compared.", "properties": {"density": {"bar": "met", "least_change_taken_as_resolved": "10%"}, "Young's modulus": {"bar": "missed, with an error in a change of 20%, against a bar of 13% and 44% for predicting no change", "least_change_taken_as_resolved": "22%"}, "refractive index": {"bar": "missed, with an error in a change of 11%, against a bar of 3.5% and 22% for predicting no change", "least_change_taken_as_resolved": "13%"}, "mean bond length": {"bar": "missed, with an error in a change of 2.7% among films, against a bar of 2% and 22% for predicting no change", "least_change_taken_as_resolved": "4%"}, "mean coordination number": {"bar": "missed, with an error in a change of 13% (15% among films), against a bar of 10% and 69% for predicting no change", "least_change_taken_as_resolved": "17%"}}, "failed": {"Tauc gap, between like materials": "an error in a change of 29%, against a bar of 9% and 24% for predicting no change"}}, "atoms_in_the_cell": {"Sb": 42, "Se": 58}, "density_g_per_cm3": 5.291, "youngs_modulus_gpa": 21.896, "mean_coordination": 2.66, "mean_bond_length_angstrom": 2.679, "formation_energy_ev_per_atom": -0.191, "static_dielectric_constant": 35.077, "refractive_index": 3.496, "tauc_gap_ev": 1.284, "bulk_modulus_gpa": 16.872, "shear_modulus_gpa": 8.529, "electronic_dielectric_constant": 11.326, "hse06_gap_between_levels_at_gamma_ev": 1.431, "failures": [], "structure_from_the_learned_potential": {"cubic_cell_side_angstrom": 14.354, "positions_angstrom": {"Sb": [[5.747, 7.697, 2.96], [11.174, 12.74, 7.119], [7.159, 5.094, 11.635], [3.725, 9.336, 11.795], [1.249, 2.743, 13.955], [10.903, 5.961, 11.973], [12.294, 8.745, 5.254], [5.017, 12.281, 9.961], [8.263, 8.653, 6.403], [13.051, 6.175, 8.475], [2.377, 7.183, 8.863], [8.034, 0.404, 12.698], [5.566, 11.505, 0.032], [2.411, 7.662, 3.186], [4.83, 4.216, 0.838], [1.919, 10.822, 0.443], [0.587, 0.182, 10.961], [12.211, 13.444, 13.306], [0.915, 9.305, 10.254], [8.79, 5.314, 8.287], [0.877, 5.979, 5.026], [6.741, 4.436, 4.923], [11.742, 13.314, 3.09], [13.443, 2.463, 4.276], [7.656, 0.671, 6.665], [1.275, 12.314, 3.904], [6.583, 11.331, 4.237], [6.106, 8.495, 9.375], [1.263, 2.239, 7.542], [9.452, 2.057, 3.509], [9.907, 10.922, 1.06], [0.282, 6.746, 12.169], [8.52, 5.461, 1.22], [4.957, 3.743, 8.47], [10.349, 11.308, 10.605], [3.877, 13.674, 6.328], [11.795, 1.548, 8.732], [0.14, 10.851, 7.87], [11.519, 7.578, 0.46], [11.92, 2.137, 0.611], [4.322, 0.709, 13.126], [0.598, 6.063, 1.539]], "Se": [[11.284, 0.886, 5.081], [12.847, 1.752, 11.075], [9.004, 12.326, 12.771], [0.436, 14.053, 13.512], [6.457, 14.128, 0.373], [7.769, 3.332, 9.671], [1.168, 1.068, 5.204], [4.309, 5.602, 3.61], [2.674, 11.334, 5.823], [9.047, 10.71, 4.965], [13.657, 0.671, 2.217], [12.909, 6.58, 3.912], [5.431, 9.162, 5.2], [3.705, 12.353, 1.656], [3.111, 1.711, 1.077], [1.294, 4.047, 3.208], [3.366, 12.127, 12.029], [9.93, 0.573, 1.225], [7.153, 10.251, 1.75], [12.589, 11.705, 0.849], [2.847, 4.145, 6.817], [8.519, 7.05, 10.428], [6.057, 5.797, 7.226], [11.465, 3.992, 2.262], [3.697, 8.933, 0.15], [11.21, 4.624, 9.681], [12.801, 11.85, 11.393], [0.748, 9.995, 2.676], [10.633, 7.358, 6.745], [7.973, 10.187, 8.483], [6.19, 12.642, 6.966], [13.863, 8.514, 14.148], [13.277, 3.403, 7.171], [10.677, 8.879, 2.556], [0.778, 5.183, 9.766], [0.214, 8.535, 6.65], [11.868, 10.449, 8.177], [9.769, 13.497, 9.297], [9.985, 9.213, 13.449], [9.298, 4.134, 12.991], [2.324, 5.262, 13.946], [13.318, 13.984, 7.943], [4.022, 6.579, 10.8], [12.823, 8.045, 10.466], [5.436, 2.051, 6.496], [2.26, 2.205, 11.553], [13.224, 11.975, 4.881], [3.831, 9.929, 8.803], [3.197, 13.842, 8.821], [7.604, 0.195, 4.132], [6.325, 9.586, 11.725], [8.965, 3.439, 6.021], [7.271, 3.306, 1.944], [8.034, 6.58, 3.833], [5.526, 3.026, 12.921], [13.073, 4.821, 12.95], [6.185, 0.353, 10.854], [6.357, 6.438, 0.084]]}}, "structure_relaxed_by_dft": {"cubic_cell_side_angstrom": 14.49, "positions_angstrom": {"Sb": [[6.211, 7.67, 3.083], [11.336, 12.931, 7.353], [7.437, 5.296, 11.771], [3.836, 9.202, 11.72], [1.295, 2.841, 14.083], [11.197, 6.377, 12.448], [12.328, 8.785, 5.109], [5.213, 12.286, 9.975], [8.521, 9.013, 6.102], [13.125, 6.329, 8.454], [2.334, 7.286, 8.837], [8.112, 0.309, 12.625], [5.392, 11.642, 14.205], [2.56, 7.763, 3.169], [5.083, 4.293, 0.672], [1.913, 10.763, 0.358], [0.452, 0.412, 11.046], [12.355, 13.53, 13.558], [0.889, 9.453, 10.276], [9.061, 5.373, 8.38], [0.968, 6.081, 4.996], [6.494, 4.166, 5.119], [11.934, 13.385, 3.008], [13.461, 2.509, 4.32], [7.73, 0.683, 6.895], [1.313, 12.299, 3.863], [6.485, 11.597, 4.336], [6.393, 8.454, 9.351], [1.346, 2.121, 7.44], [9.45, 2.019, 3.674], [9.79, 10.662, 1.999], [0.429, 6.76, 12.215], [8.673, 5.379, 1.269], [4.948, 3.869, 8.678], [10.419, 11.438, 10.851], [3.72, 13.703, 6.586], [11.962, 1.759, 8.682], [0.187, 10.907, 7.835], [11.713, 7.642, 0.563], [11.806, 2.144, 0.67], [4.409, 0.881, 13.011], [0.68, 6.181, 1.511]], "Se": [[11.379, 0.936, 5.148], [12.851, 1.945, 11.111], [9.026, 12.374, 12.938], [0.42, 14.295, 13.577], [6.391, 14.32, 0.094], [7.863, 3.511, 9.818], [1.111, 1.096, 5.06], [4.472, 5.775, 3.511], [2.761, 11.333, 5.785], [8.98, 11.482, 5.217], [13.697, 0.802, 2.194], [13.066, 6.554, 3.976], [5.631, 9.218, 5.232], [3.626, 12.49, 1.452], [3.276, 1.769, 0.876], [1.324, 4.157, 3.19], [3.581, 12.126, 12.168], [9.898, 0.503, 1.376], [7.181, 10.649, 1.889], [12.9, 11.886, 0.981], [2.941, 4.071, 6.85], [8.758, 7.187, 10.433], [5.981, 5.749, 7.171], [11.392, 4.011, 2.309], [3.879, 9.055, 0.132], [11.328, 4.664, 9.571], [12.89, 11.968, 11.605], [0.771, 10.011, 2.661], [10.806, 7.674, 6.903], [8.042, 10.25, 8.432], [6.07, 12.736, 7.1], [14.042, 8.552, 14.105], [13.554, 3.394, 7.213], [9.993, 8.449, 3.308], [0.759, 5.291, 9.682], [0.176, 8.615, 6.612], [12.072, 10.645, 8.316], [9.852, 13.574, 9.471], [9.97, 9.352, 14.194], [9.565, 4.409, 13.184], [2.318, 5.388, 14.016], [13.498, 14.19, 8.112], [3.989, 6.567, 10.75], [13.032, 8.139, 10.484], [5.413, 1.881, 6.998], [2.117, 2.441, 11.622], [13.426, 12.197, 4.904], [3.987, 9.927, 8.963], [3.103, 13.609, 9.108], [7.496, 0.272, 4.325], [6.45, 9.421, 11.777], [8.809, 3.256, 6.249], [7.35, 3.176, 1.634], [8.073, 6.095, 4.203], [5.56, 3.238, 12.738], [13.276, 4.911, 12.995], [6.303, 0.322, 10.758], [6.561, 6.514, 0.089]]}}, "run_times": ["melt and quench on a learned NEP in LAMMPS, and an anneal on PET-MAD-S 1.6, 6 runs (100 atoms): 662 to 913 s each on 4 vCPUs (Intel Xeon).", "r²SCAN+rVV10 relaxation in VASP, 5 runs (100 atoms): 986 to 2,058 s each on 16 vCPUs (AMD EPYC, Intel Xeon).", "r²SCAN response to a field in VASP, 4 runs (100 atoms): 1,346 to 2,521 s each on 16 vCPUs (AMD EPYC, Intel Xeon).", "r²SCAN+rVV10 force constants in VASP, 4 runs (100 atoms): 414 to 685 s each on 16 vCPUs (AMD EPYC, Intel Xeon).", "r²SCAN+rVV10 elastic constants in VASP, 5 runs (100 atoms): 738 to 997 s each on 16 vCPUs (AMD EPYC, Intel Xeon).", "HSE06 levels in VASP, 4 runs (100 atoms): 168 to 626 s each on 16 vCPUs (AMD EPYC, Intel Xeon).", "r²SCAN optical spectrum in VASP, 4 runs (100 atoms): 338 to 1,038 s each on 16 vCPUs (AMD EPYC, Intel Xeon)."]}